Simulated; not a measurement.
{"formula": "TaW", "space_group": "Cmmm", "property": "phonon-limited electrical resistivity", "method": {"name": "Harmonic phonons and their coupling to the electrons by linear response in r²SCAN, without spin–orbit coupling, and then the Boltzmann equation, whose result our own script scales to the converged plasma energy", "program": "dft", "known_error": "In our tests it gave 0.35 to 1.6 times the measured resistivities of 37 compounds, and typically 0.85 times."}, "notes": ["Its metals are perfectly ordered here, and a real alloy of them may not be. The resistivity is the ordered model's. Scattering by disorder is left out, and can far outweigh the phonons', so the disordered alloy's may be many times higher.", "The mesh of phonons stands for a supercell 11 Å wide. The electrons' smearing of 0.4 eV, with which the phonons were calculated, can hide a weak charge-density wave. For the sums over the Fermi surface, the phonons and their coupling were interpolated onto a much denser mesh.", "The resistivity that is given without an axis is the inverse of the conductivity's mean over directions, the mean free path is a mean too, and the plasma energy a root mean square.", "Spin–orbit coupling is left out, which may matter with Ta and W.", "In our tests on 20 superconductors, λ in r²SCAN was typically 1.5 times the value inferred from experiment."], "caution": "Some of these results are doubtful; see the notes after them.", "structure": {"cell": {"a": 3.226, "b": 4.607, "c": 4.518}, "sites": [["Ta", "2a", 0, 0, 0], ["W", "2c", 0.5, 0, 0.5]], "relaxed_in": "r²SCAN", "starting_structure": "a calculated one from the Materials Project"}, "values": {"resistivity_300K_microohm_cm": 7.6, "resistivity_by_axis_300K_microohm_cm": {"a": 7.7, "b": 7.5, "c": 7.5}, "resistivity_rise_300K_percent_per_K": 0.36, "resistivity_77K_microohm_cm": 1.1, "resistivity_of_8nm_wire_along_best_of_three_axes_300K_microohm_cm": 15, "current_weighted_mean_free_path_300K_nm": 10, "drude_lifetime_300K_fs": 11, "electronic_thermal_conductivity_by_wiedemann_franz_300K_W_per_m_K": 96, "plasma_energy_eV": 7.8, "plasma_energy_by_axis_eV": {"a": 7.8, "b": 7.9, "c": 7.7}, "root_mean_square_fermi_speed_1e6_m_per_s": 0.71, "states_of_both_spins_at_fermi_level_per_eV_per_atom": 0.76, "electron_phonon_coupling_lambda": 0.45, "transport_electron_phonon_coupling": 0.42, "phonon_energy_below_which_half_of_the_transport_coupling_lies_meV": 18, "phonon_energy_below_which_half_of_the_resistivity_at_77K_lies_meV": 17}, "ground_state": {"method": "r²SCAN", "program": "dft", "energy_above_hull_meV_per_atom": 46, "magnetic_order": "none"}, "notes_on_the_results": {"notes": ["In μΩ cm, the resistivity is 1207 times the transport coupling, λ_tr, over the square of the plasma energy in eV, times 0.96 for how fully 300 K excites the phonons, and times 0.95 for the rest: the current favours the states that scatter least, and the bands change within kT of the Fermi level. The rise with temperature and the value at 77 K are by Ziman's formula, which at 77 K lay 10 to 80% above the full Boltzmann equation in our tests.", "The wire is a square one along b, the best of three directions at right angles, whose walls scatter every electron diffusely. Wires in other directions may differ: in our two tests on cubic metals, they gave up to 7% more in NiAl, and about twice as much in ReO₃.", "The mean free path isn't scaled to the converged plasma energy, and its convergence with the mesh for the Fermi surface wasn't checked. With an eighth of the points on the mesh for the Fermi surface, the resistivity comes out within 1%, and the wire's differs by 1%. The full mesh's density of states is within 3% of the converged one. The phonons' own mesh wasn't refined.", "The remaining notes are on the crystal's structure and ground state.", "The crystal lies 46 meV per atom above another structure of this formula, one from OQMD in space group Imma."]}, "run_times": {"this_property": ["r²SCAN single point (2 atoms, 256 k-points): 5 s on 4 vCPUs (AMD EPYC).", "r²SCAN relaxation (2 atoms, 2,916 k-points, 4 steps): 14 s on 4 vCPUs (AMD EPYC).", "r²SCAN relaxation (2 atoms, 6,912 k-points, 4 steps): 11 s on 16 vCPUs (AMD EPYC).", "r²SCAN DFPT electron–phonon coupling with its ground state, Boltzmann resistivity and Eliashberg equations (2 atoms, 864 k-points, 32-point q-mesh, 16,384-point fine k- and q-mesh): 15 min on 16 vCPUs (AMD EPYC).", "Together these used 4.1 vCPU-hours."]}}